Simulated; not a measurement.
{"material": "amorphous Ge₃₈Sb₂₃Se₃₉", "nominal_atomic_percent": {"Ge": 38.0, "Sb": 23.0, "Se": 39.0}, "how_its_cells_were_made": "A learned potential (a NEP) cooled 6 melts of about 100 atoms (starting temperature 1200 K) at 0.7 K/ps, under 0.3 GPa, and another, PET-MAD, annealed them. VASP, in r²SCAN+rVV10 without spin, then relaxed each glass's atoms and volume at 0 K. The melts were cooled under a load, which was chosen to bring six trial glasses near their measured densities. So fast a quench leaves more disorder than a real glass has, and the composition may really crystallise or unmix.", "cell": "Number 5 of 6. One cell's values scatter about the glass's.", "atoms_in_the_cell": {"Ge": 37, "Sb": 22, "Se": 38}, "structure": {"method": "A learned potential's quench, last relaxed in r²SCAN+rVV10 by our DFT code.", "cubic_cell_side_angstrom": 13.883, "positions_angstrom": {"Ge": [[4.61, 9.33, 6.39], [6.32, 12.96, 7.7], [6.34, 1.86, 7.1], [7.5, 8.58, 1.66], [7.66, 3.62, 5.72], [0.76, 8.53, 12.97], [5.39, 7.17, 9.38], [3.81, 1.39, 11.9], [6.16, 2.89, 0.68], [11.47, 10.0, 11.6], [9.04, 7.77, 9.69], [9.82, 0.43, 8.06], [3.84, 4.6, 4.66], [8.55, 9.14, 7.67], [3.57, 7.68, 12.22], [12.41, 9.86, 9.36], [3.46, 3.19, 1.22], [1.54, 5.06, 5.88], [0.86, 1.92, 4.31], [9.24, 13.75, 13.31], [7.23, 6.15, 2.32], [10.59, 10.62, 7.86], [7.77, 1.02, 11.43], [11.14, 3.04, 12.56], [1.08, 12.41, 3.42], [10.4, 3.31, 3.76], [6.37, 10.34, 7.89], [10.25, 10.76, 3.5], [3.67, 13.39, 13.57], [5.92, 12.37, 13.33], [2.67, 1.37, 5.93], [8.63, 3.6, 0.43], [2.98, 12.84, 6.58], [0.8, 10.33, 4.75], [1.53, 9.63, 1.24], [2.85, 2.44, 8.19], [2.31, 0.8, 9.96]], "Sb": [[13.31, 7.33, 9.62], [12.03, 10.53, 5.49], [12.12, 1.51, 7.08], [5.73, 9.62, 13.75], [1.16, 8.03, 3.4], [8.74, 7.76, 5.41], [0.57, 4.63, 11.28], [0.71, 7.5, 6.85], [11.58, 9.74, 1.43], [4.0, 10.54, 1.95], [12.6, 3.26, 9.35], [12.33, 7.3, 2.76], [8.84, 9.48, 11.88], [7.79, 13.52, 3.89], [3.36, 13.58, 2.38], [7.57, 9.98, 3.97], [0.2, 13.33, 11.78], [6.34, 5.95, 4.91], [0.47, 11.72, 9.41], [2.11, 10.2, 7.03], [11.85, 7.66, 5.6], [4.69, 8.47, 3.85]], "Se": [[1.56, 1.76, 2.0], [9.58, 5.22, 2.09], [10.18, 12.43, 9.46], [10.85, 6.27, 9.28], [5.49, 9.45, 10.02], [9.26, 4.39, 12.11], [5.14, 12.48, 5.54], [3.04, 5.21, 2.45], [13.21, 0.11, 3.98], [5.0, 3.44, 8.4], [7.98, 2.37, 3.57], [10.49, 1.75, 0.62], [4.01, 5.83, 10.76], [12.87, 4.42, 13.32], [7.11, 0.09, 0.79], [1.73, 8.93, 10.81], [3.73, 12.99, 8.9], [4.34, 7.04, 7.25], [11.91, 11.99, 12.79], [1.79, 6.42, 13.48], [9.4, 8.12, 0.19], [2.41, 3.11, 12.82], [10.13, 13.06, 2.82], [6.61, 12.79, 11.05], [9.97, 4.2, 6.05], [8.71, 12.93, 6.34], [8.26, 1.95, 9.12], [11.57, 1.41, 10.94], [12.36, 7.93, 12.65], [7.45, 5.99, 9.49], [13.58, 3.95, 4.6], [1.35, 4.27, 8.17], [5.94, 2.64, 11.99], [6.18, 5.47, 0.3], [0.05, 11.55, 1.43], [13.63, 13.25, 7.39], [2.37, 11.84, 12.35], [4.58, 2.2, 4.73]]}}, "density": {"method": "The volume that VASP's r²SCAN+rVV10 gave after the learned potential's quench.", "known_error": "It was about 4% under the measured density in 32 chalcogenide glasses and films.", "g_per_cm3": 5.19}, "thermal_conductivity": {"method": "Calculated by the harmonic theory of Allen and Feldman, in r²SCAN+rVV10 without spin, by our plane-wave PAW DFT code. That relaxed the cell's atoms again at its volume, to 0.003 eV/Å, and found its force constants by perturbation theory, at 300 eV and Γ. They were interpolated to 4×4×4 wavevectors. The long-ranged forces of the Born charges are left out in this cell, where the filled and empty levels at that k-point, which may be a defect's, lie within 0.5 eV, and the levels there are smeared by 0.05 eV. A mode's diffusivity sums its couplings to the others by the heat flux, and we gave that sum's delta function a Gaussian's standard deviation of 0.4 meV, which is four spacings of the lower half of the modes. The modes have Bose–Einstein statistics, and the structure is frozen at every temperature. Anharmonicity, the long free paths of sound waves, any electrons' heat and a film's interfaces are left out.", "known_error": "It usually reads low, and it failed its check on changes. For about 35 chalcogenide glasses and films at room temperature, it gave a median of about 0.75 of the measured value, and 0.6 to 1.15 for eight in ten. Most bulk selenides read about 0.7, as did Ge₂Sb₂Te₅, the best-measured film, while one laboratory's films and two Te-rich glasses mostly read high. It followed the changes among bulk Ge–Ga–Se glasses, but among like tellurides it did worse than assuming none. Other temperatures are unchecked, and many such glasses soften or crystallise below 600 K.", "at_300_k_w_per_m_k": 0.197, "along_x_y_and_z_at_300_k_w_per_m_k": [0.216, 0.178, 0.196], "by_temperature_w_per_m_k": {"100 K": 0.179, "150 K": 0.189, "200 K": 0.193, "250 K": 0.195, "300 K": 0.197, "400 K": 0.198, "500 K": 0.198, "600 K": 0.199}}, "run_times": ["r²SCAN+rVV10 relaxation, perturbation theory and Allen–Feldman sums in our DFT code (97 atoms): 815 s on 16 vCPUs (AMD EPYC)."]}